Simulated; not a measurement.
{"material": "ZrO2 with La on 12.5% of the cation sites and compensating vacancies on 3.12% of the O sites, as a (001) film at 0% biaxial strain", "wanted": "its permittivity, stiffness and piezoelectric constants", "series": ["ZrO2 with 2n La on cation sites and n anion vacancies, in a cell of 32 formula units, as a (001) film at 0% strain: the number n changes", "Fluorite oxides with 4 La on cation sites and 2 anion vacancies, in a cell of 32 formula units, as a (001) film at 0% strain: the host changes", "ZrO2 with 4 X on cation sites and 2 anion vacancies, in a cell of 32 formula units, as a (001) film at 0% strain: the element X changes", "ZrO2 with 4 La on cation sites and 2 anion vacancies, in a cell of 32 formula units, as a (001) film: the strain changes"], "method": "Plane-wave PAW DFT in our DFT code, at 0 K, in a neutral periodic cell of 32 formula units, Zr28La4O62, with a smooth cutoff centred at 570 eV (510 in HSE06). Structures were searched with the learned potential PET-MAD, and relaxed on the forces of r²SCAN+rVV10. The cations are in one fixed quasi-random arrangement. Vacancies and guest anions are on the lowest sites that a search of each stress-free phase found. The search for the tetragonal phase leans against forms in which Hf and Zr lose their eighth bond, so such a form can lie lower. The film is a bulk cell with no surfaces, whose plane is held at this strain from the same composition's stress-free polar phase (positive is tensile). It can stretch and shear out of that plane. The other phases are clamped to that plane, each in the lowest of the orientations that fit it best. One that wasn't found may last in an orientation that fits less well. Values in r²SCAN, PBEsol and LDA are each relaxed again in that functional, on its own lattice. Gaps are between the last filled and the first empty level on four k-points that include Γ, after a search for lower electronic states, and HSE06's are on the r²SCAN+rVV10 structures. Optical permittivities and Born charges are by perturbation theory, on k-points that our DFT code refines. The ions' harmonic response, the stiffness and the Berry phases are by finite differences on the k-point (¼, ¼, ¼).", "definitions": "Permittivities are relative and at fixed strain, stiffnesses are at fixed field, and piezoelectric constants are the proper ones. All are those of one domain, with no part from moving walls, hopping defects or a change of phase. Axes 1, 2 and 3 are x, y and z, which lie along or near each cell's a, b and c. In the polar phase a is the long axis, and c points along the polarisation as counted from the fluorite structure. The tetragonal phase has a cell like the fluorite's, and its fourfold axis is that of its largest shift, which is usually a. d33f is along the normal of the film, with the plane across it clamped. A mean is a third of the trace. Stiffnesses are the slopes of the stress in the strained state, and C13 is that of σ3. The effective polar frequency is that at which one vibration with all the Born charges' strength would give the ions' part of the permittivity. The shifts are means along axis 3, for a field or a strain along it, and linearity is tested only there. Coordinations are Hoppe's effective ones.", "known_errors": ["Mean errors of r²SCAN+rVV10 against measurements at room temperature, with marks that were set beforehand: monoclinic and polar fluorites' static permittivity, 17% on 4 values (mark 25%); bulk yttria-stabilised zirconia's static permittivity, 21% on 4 values (mark 20%) and 44% on 1 change with doping, which misses; doped tetragonal and cubic films' static permittivity, 41% on 6 values (mark 25%), which misses; yttria-stabilised zirconia's optical permittivity, 9% on 1 value (mark 10%).", "For HfO2 and its alloys alone, the sizes were off by these amounts: static permittivity −31 to +145% (8 values).", "For ZrO2 and its alloys alone, the sizes were off by these amounts: static permittivity −11 to +27% (6 values); optical permittivity +9% (1 value).", "Laboratories differ by up to about half on these permittivities. Stiffnesses, piezoelectric constants, strained films and uncompensated vacancies weren't checked against measurements.", "Against denser k-meshes, in one or two doped cells, the semilocal permittivities, stiffnesses and e33 moved by 0.2% at most, and the shears' e by under 2%, but the one k-point splits tetragonal HfO2's two equal principal values by up to 6%.", "In 16 polar cells VASP, along our DFT code's patterns of shifts, differed on average by 2.9% in the ions' part of ε33, 3.7% in e33 and 0.6% in C33.", "In 3 doped hafnias, the standard deviation between two or three quasi-random arrangements was 0 to 2% in the monoclinic phase's mean static permittivity, 1 to 5% in the polar one's, 18 to 39% in the tetragonal one's and 7 to 43% in e33.", "In 5 doped zirconias, the standard deviation between two or three quasi-random arrangements was 0 to 1% in the monoclinic phase's mean static permittivity, 1 to 10% in the polar one's, 2 to 7% in the tetragonal one's and 3 to 32% in e33."], "doubts": ["Some of these results are doubtful; see the notes after them."], "phases": {"polar orthorhombic (Pca2₁)": {"mean_static_permittivity": {"r²SCAN+rVV10": 29.6, "r²SCAN": 30.6, "PBEsol": 32.1}, "static_permittivity_normal_to_the_film": {"r²SCAN+rVV10": 34.7, "r²SCAN": 36.0, "PBEsol": 38.3}, "static_permittivity_11_22_33": {"r²SCAN+rVV10": [23.8, 30.4, 34.7], "r²SCAN": [24.1, 31.8, 36.0], "PBEsol": [25.0, 32.9, 38.3]}, "mean_optical_permittivity": {"r²SCAN+rVV10": 4.94, "r²SCAN": 4.91, "PBEsol": 5.39}, "e33_C_per_m2": {"r²SCAN+rVV10": -0.36, "r²SCAN": -0.36, "PBEsol": -0.15}, "e31_C_per_m2": {"r²SCAN+rVV10": -0.15, "r²SCAN": -0.49, "PBEsol": 0.07}, "e32_C_per_m2": {"r²SCAN+rVV10": -0.7, "r²SCAN": -0.78, "PBEsol": -0.62}, "e15_C_per_m2": {"r²SCAN+rVV10": 0.17, "r²SCAN": 0.08, "PBEsol": 0.2}, "e24_C_per_m2": {"r²SCAN+rVV10": 0.76, "r²SCAN": 0.75, "PBEsol": 0.9}, "d33f_pm_per_V": {"r²SCAN+rVV10": -1.03, "r²SCAN": -1.03, "PBEsol": -0.5}, "C11_C22_C33_GPa": {"r²SCAN+rVV10": [299, 373, 363], "r²SCAN": [277, 364, 354], "PBEsol": [287, 362, 352]}, "C23_C13_C12_GPa": {"r²SCAN+rVV10": [136, 100, 122], "r²SCAN": [129, 88, 111], "PBEsol": [133, 96, 118]}, "C44_C55_C66_GPa": {"r²SCAN+rVV10": [67, 59, 77], "r²SCAN": [65, 54, 73], "PBEsol": [62, 55, 73]}, "gap_eV": {"r²SCAN+rVV10": 4.05, "r²SCAN": 4.09, "PBEsol": 3.58, "HSE06": 5.16}, "lattice_constants_A": {"r²SCAN+rVV10": [5.275, 5.14, 5.195], "r²SCAN": [5.296, 5.15, 5.208], "PBEsol": [5.257, 5.127, 5.181]}, "no_value": {"LDA": "It relaxed to a structure nearer to the tetragonal phase. It ended 0.33 Å rms from the pure tetragonal phase, with 2 atoms over 0.7 Å from its sites, and 17% of the way to the antipolar phase."}, "what_explains_them_in_r²SCAN+rVV10": {"angles_deg": [89.6, 89.9, 90.0], "volume_per_cation_site_A3": 35.21, "density_g_per_cm3": 6.045, "by_element": {"La": {"coordination": 7.4, "bond_A": 2.43, "bader_charge_e": 2.15, "mean_born_charge_e": 4.25, "shift_against_O_pm_per_MV_per_cm": 1.24, "shift_against_O_pm_per_percent_of_strain": -0.88}, "Zr": {"coordination": 6.5, "bond_A": 2.146, "bader_charge_e": 2.68, "mean_born_charge_e": 5.34, "shift_against_O_pm_per_MV_per_cm": 1.39, "shift_against_O_pm_per_percent_of_strain": -0.35}, "O": {"coordination": 3.3, "bond_A": 2.162, "bader_charge_e": -1.35, "mean_born_charge_e": -2.69}}, "mean_stress_in_the_plane_GPa": 0.0, "anions'_mean_polar_shift_A": 0.178, "vacancies'_and_guest_anions'_sites": [{"what": "anion vacancy", "bonded_sites": ["Zr", "Zr", "Zr"], "nearest_dopant_A": 3.5, "nearest_vacancy_A": 4.8}, {"what": "anion vacancy", "bonded_sites": ["Zr", "Zr", "Zr"], "nearest_dopant_A": 3.7, "nearest_vacancy_A": 4.8}], "effective_polar_frequency_per_cm": 264, "ions'_part_of_the_permittivity_33": {"linear": 29.8, "between fields of ±1 MV/cm": 30.5}, "with_the_ions_clamped": {"e33_C_per_m2": 0.42, "C33_GPa": 417}, "ions'_part_of_e33_C_per_m2": {"linear": -0.78, "between strains of ±0.5%": -0.78}}}, "tetragonal (P4₂/nmc)": {"orientation": "It has its fourfold axis in the film's plane.", "mean_static_permittivity": {"r²SCAN+rVV10": 100.4, "r²SCAN": 32.6, "PBEsol": 45.0, "LDA": 38.8}, "static_permittivity_normal_to_the_film": {"r²SCAN+rVV10": 81.9, "r²SCAN": 39.7, "PBEsol": 50.0, "LDA": 37.4}, "static_permittivity's_principal_values": {"r²SCAN+rVV10": [23.7, 59.0, 218.5], "r²SCAN": [24.1, 33.1, 40.7], "PBEsol": [26.0, 39.9, 68.9], "LDA": [25.3, 35.6, 55.5]}, "mean_optical_permittivity": {"r²SCAN+rVV10": 4.99, "r²SCAN": 4.93, "PBEsol": 5.44, "LDA": 5.45}, "gap_eV": {"r²SCAN+rVV10": 4.33, "r²SCAN": 4.2, "PBEsol": 3.79, "LDA": 3.83, "HSE06": 5.47}, "lattice_constants_A": {"r²SCAN+rVV10": [5.275, 5.14, 5.147], "r²SCAN": [5.296, 5.15, 5.176], "PBEsol": [5.257, 5.127, 5.134], "LDA": [5.204, 5.094, 5.089]}, "share_of_Hf_and_Zr_with_eight_bonds_of_those_that_vacancies_allow": {"r²SCAN+rVV10": 0.76, "r²SCAN": 0.24, "PBEsol": 0.67, "LDA": 0.76}, "what_explains_them_in_r²SCAN+rVV10": {"angles_deg": [89.8, 90.0, 90.0], "volume_per_cation_site_A3": 34.89, "density_g_per_cm3": 6.101, "by_element": {"La": {"coordination": 7.5, "bond_A": 2.438, "bader_charge_e": 2.14, "mean_born_charge_e": 4.25, "shift_against_O_pm_per_MV_per_cm": 2.18}, "Zr": {"coordination": 6.6, "bond_A": 2.155, "bader_charge_e": 2.69, "mean_born_charge_e": 5.39, "shift_against_O_pm_per_MV_per_cm": 3.18}, "O": {"coordination": 3.3, "bond_A": 2.172, "bader_charge_e": -1.35, "mean_born_charge_e": -2.71}}, "mean_stress_in_the_plane_GPa": 0.8, "anions'_mean_tetragonal_shift_along_a_b_c_A": [0.18, 0.03, 0.05], "vacancies'_and_guest_anions'_sites": [{"what": "anion vacancy", "bonded_sites": ["Zr", "Zr", "Zr", "Zr"], "nearest_dopant_A": 4.1, "nearest_vacancy_A": 6.1}, {"what": "anion vacancy", "bonded_sites": ["Zr", "Zr", "Zr", "Zr"], "nearest_dopant_A": 4.1, "nearest_vacancy_A": 6.1}], "effective_polar_frequency_per_cm": 135, "ions'_part_of_the_permittivity_33": {"linear": 76.8, "between fields of ±1 MV/cm": 72.3}}}, "monoclinic (P2₁/c)": {"orientation": "It has its long axis (when stress-free) along the film's normal and its twofold axis in the film's plane.", "mean_static_permittivity": {"r²SCAN+rVV10": 20.7, "r²SCAN": 21.3, "PBEsol": 21.5, "LDA": 20.1}, "static_permittivity_normal_to_the_film": {"r²SCAN+rVV10": 18.1, "r²SCAN": 18.6, "PBEsol": 18.7, "LDA": 17.7}, "static_permittivity's_principal_values": {"r²SCAN+rVV10": [18.0, 21.4, 22.7], "r²SCAN": [18.4, 22.1, 23.3], "PBEsol": [18.6, 22.2, 23.6], "LDA": [17.7, 20.6, 22.2]}, "mean_optical_permittivity": {"r²SCAN+rVV10": 4.79, "r²SCAN": 4.76, "PBEsol": 5.2, "LDA": 5.2}, "gap_eV": {"r²SCAN+rVV10": 4.05, "r²SCAN": 4.08, "PBEsol": 3.57, "LDA": 3.55, "HSE06": 5.13}, "lattice_constants_A": {"r²SCAN+rVV10": [5.275, 5.14, 5.374], "r²SCAN": [5.296, 5.15, 5.399], "PBEsol": [5.257, 5.127, 5.373], "LDA": [5.204, 5.094, 5.327]}, "what_explains_them_in_r²SCAN+rVV10": {"angles_deg": [97.8, 90.2, 90.0], "volume_per_cation_site_A3": 36.1, "density_g_per_cm3": 5.897, "by_element": {"La": {"coordination": 6.6, "bond_A": 2.395, "bader_charge_e": 2.15, "mean_born_charge_e": 4.3, "shift_against_O_pm_per_MV_per_cm": 0.76}, "Zr": {"coordination": 6.4, "bond_A": 2.134, "bader_charge_e": 2.67, "mean_born_charge_e": 5.25, "shift_against_O_pm_per_MV_per_cm": 0.54}, "O": {"coordination": 3.2, "bond_A": 2.147, "bader_charge_e": -1.34, "mean_born_charge_e": -2.65}}, "mean_stress_in_the_plane_GPa": -2.1, "vacancies'_and_guest_anions'_sites": [{"what": "anion vacancy", "bonded_sites": ["La", "Zr", "Zr"], "nearest_dopant_A": 2.1, "nearest_vacancy_A": 5.5}, {"what": "anion vacancy", "bonded_sites": ["Zr", "Zr", "Zr"], "nearest_dopant_A": 3.6, "nearest_vacancy_A": 5.5}], "effective_polar_frequency_per_cm": 325, "ions'_part_of_the_permittivity_33": {"linear": 13.5, "between fields of ±1 MV/cm": 13.5}}}}, "r²SCAN+rVV10_structure_of_the_polar_phase": {"cell_A": [[10.549, 0.0, 0.0], [0.0, 10.28, 0.0], [0.013, 0.071, 10.39]], "fractional_positions": {"La": "0.9997 0.0086 0.9995; 0.7524 0.4923 0.7348; 0.5028 0.4996 0.4915; 0.5003 0.2414 0.2491", "Zr": "0.9831 0.9916 0.5113; 0.0132 0.7576 0.7532; 0.0129 0.7584 0.2471; 0.9849 0.4961 0.9930; 0.9943 0.4947 0.4865; 0.0174 0.2629 0.7450; 0.9950 0.2628 0.2416; 0.7640 0.9940 0.7539; 0.7658 0.9931 0.2564; 0.7372 0.7622 0.0062; 0.7350 0.7620 0.5022; 0.7621 0.4964 0.2461; 0.7323 0.2646 0.9972; 0.7596 0.2475 0.4804; 0.4909 0.9899 0.0079; 0.4708 0.9744 0.4968; 0.5198 0.7629 0.7636; 0.5122 0.7538 0.2496; 0.4863 0.4989 0.0004; 0.5002 0.2490 0.7606; 0.2674 0.9904 0.7604; 0.2572 0.9849 0.2401; 0.2358 0.7482 0.9940; 0.2272 0.7549 0.5069; 0.2642 0.4939 0.7505; 0.2553 0.4922 0.2474; 0.2437 0.2623 0.0074; 0.2574 0.2585 0.5153", "O": "0.8633 0.8577 0.8756; 0.8793 0.8507 0.6275; 0.8628 0.8672 0.3804; 0.8804 0.8602 0.1373; 0.9315 0.5981 0.8285; 0.8253 0.5901 0.5409; 0.9311 0.5941 0.3117; 0.8190 0.5988 0.0723; 0.8731 0.3440 0.8741; 0.9022 0.3512 0.6068; 0.8700 0.3682 0.3648; 0.8835 0.3702 0.1184; 0.9276 0.0980 0.8034; 0.8205 0.0881 0.5826; 0.9173 0.1168 0.3596; 0.8389 0.1282 0.1199; 0.6158 0.8982 0.8821; 0.6224 0.9160 0.6279; 0.6045 0.8740 0.3830; 0.6385 0.8929 0.1357; 0.6677 0.6642 0.8497; 0.5950 0.6665 0.6084; 0.6694 0.6471 0.3369; 0.5672 0.6607 0.0818; 0.5995 0.3811 0.8752; 0.6303 0.3112 0.6133; 0.6403 0.3780 0.3628; 0.6363 0.3992 0.1118; 0.6730 0.1511 0.8272; 0.6499 0.1135 0.3752; 0.5967 0.1394 0.0734; 0.3680 0.8590 0.8794; 0.3769 0.8607 0.6282; 0.3620 0.8524 0.3776; 0.3860 0.8647 0.1310; 0.4272 0.5968 0.8301; 0.3166 0.6072 0.5879; 0.4162 0.5958 0.3040; 0.3159 0.5938 0.0728; 0.3597 0.3572 0.8761; 0.3824 0.3603 0.6349; 0.3488 0.3674 0.3774; 0.3759 0.3706 0.1176; 0.4177 0.0978 0.8573; 0.3770 0.1161 0.6204; 0.3464 0.1041 0.3790; 0.3469 0.1074 0.1033; 0.1261 0.8816 0.8659; 0.1338 0.8939 0.6247; 0.1088 0.9024 0.3702; 0.1447 0.8699 0.1253; 0.1750 0.6490 0.8306; 0.0645 0.6571 0.5809; 0.1683 0.6443 0.3430; 0.0701 0.6496 0.0806; 0.1171 0.3888 0.8709; 0.1426 0.3947 0.6201; 0.1133 0.3617 0.3694; 0.1274 0.3850 0.1170; 0.1696 0.1421 0.8604; 0.1010 0.1454 0.5807; 0.1205 0.1311 0.1661"}}, "notes_on_the_results": {"doubts": ["In every method the polar cell lies 39 to 41% of the way from the pure phase to the tetragonal phase, so its piezoelectric constants can be far from an undistorted one's.", "In every method the tetragonal cell has distorted with the cell's own period, and only 24 to 76% of the Hf and Zr that could have eight bonds keep them. That can halve its permittivity.", "The methods disagree widely on the tetragonal phase's mean static permittivity: from 32.6 to 100.4."]}, "run_times": ["one phase's search with PET-MAD, and its r²SCAN+rVV10 relaxations in our DFT code, 3 runs (94 atoms): 1,568 to 2,652 s each on 4 vCPUs (AMD EPYC).", "one phase's search with PET-MAD, and its r²SCAN+rVV10 relaxations in our DFT code, 3 runs (94 atoms): 2,067 to 3,529 s each on 8 vCPUs (AMD EPYC).", "one phase's r²SCAN+rVV10 relaxations in our DFT code as a clamped film, with starts and steps from PET-MAD, 3 runs (94 atoms): 111 to 445 s each on 8 vCPUs (AMD EPYC).", "r²SCAN+rVV10 relaxations and responses to fields and strains, for 3 phases, in our DFT code (94 atoms): 2,522 s on 16 vCPUs (AMD EPYC).", "the phases relaxed again in r²SCAN, in our DFT code, with steps from PET-MAD (94 atoms): 580 s on 8 vCPUs (Intel Xeon).", "r²SCAN relaxations and responses to fields and strains, for 3 phases, in our DFT code (94 atoms): 1,608 s on 16 vCPUs (AMD EPYC).", "the phases relaxed again in PBEsol, in our DFT code, with steps from PET-MAD (94 atoms): 210 s on 8 vCPUs (AMD EPYC).", "PBEsol relaxations and responses to fields and strains, for 3 phases, in our DFT code (94 atoms): 896 s on 16 vCPUs (AMD EPYC).", "the phases relaxed again in LDA, in our DFT code, with steps from PET-MAD (94 atoms): 329 s on 8 vCPUs (Intel Xeon).", "LDA relaxations and responses to fields and strains, for 2 phases, in our DFT code (94 atoms): 542 s on 16 vCPUs (Intel Xeon).", "HSE06 single points in our DFT code, with a search for lower electronic states (94 atoms): 26 s on one H100."]}